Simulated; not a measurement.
{"formula": "CoPd2Au", "space_group": "R-3m", "property": "magnetocrystalline anisotropy and orbital moments", "method": {"name": "r²SCAN with spin–orbit coupling, in the projected form, by second variation, summed by tetrahedra", "program": "dft", "known_error": "On 20 ferromagnetic metals in our tests, given their measured structures and orders, it had the measured easy direction for 16 and the anisotropy constant within a factor of two for 10, but another order can reverse its sign. r²SCAN has no unique form for spins that can tilt. On 60 random magnets with small cells, in the DFT code but with smearing, older PAW data and coarser k-meshes, the spin–orbit part in its multicollinear form, which we trust less, differed from the projected form's by a median of 21%, and had the other sign for 6. In the projected form, second variation came within 10% of self-consistent runs for 56 of the 58 of those that had both."}, "notes": ["These values belong to the calculated collinear order, which may well not be the real one, and another order would have others.", "The anisotropy field is 2K/M, the magnetic hardness is √(K/μ₀M²), and the bound on the energy product is for a coercivity as large as that field.", "With so heavy an element, second variation can be a third off a self-consistent result.", "The anisotropy is for 0 K, and includes the dipolar energy. We haven't tested the orbital moments against measurements.", "The remaining notes are on the crystal's structure and ground state.", "r²SCAN puts the magnetic metals Cr, Fe and Co too low in energy beside many of their compounds, so one that has been made can seem unstable, most of all where that element is among its competing phases.", "r²SCAN can give a metal moments that are too large, or that the real one lacks, and can choose the wrong order."], "caution": "The crystal's structure or ground state is in some doubt; see the notes after the results.", "structure": {"cell": {"a": 2.761, "c": 26.908}, "sites": [["Co", "3a", 0, 0, 0], ["Pd", "6c", 0, 0, 0.2571], ["Au", "3b", 0, 0, 0.5]], "relaxed_in": "r²SCAN", "starting_structure": "a calculated one from the Alexandria database"}, "values": {"anisotropy_constant_MJ_per_m3": 1.92, "anisotropy_energy_meV_per_magnetic_atom": 0.71, "easy_axis": "c", "direction_is_clear_of_the_k_point_error": true, "anisotropy_field_T": 9.5, "magnetic_hardness_parameter": 3.06, "bound_on_the_energy_product_kJ_per_m3": 51, "spin_magnetisation_T": 0.51, "orbital_moments_μB": {"spins along c": {"Co": 0.126, "Pd": 0.024}, "spins along a": {"Co": 0.091, "Pd": 0.021}}}, "ground_state": {"method": "r²SCAN", "program": "dft", "energy_above_hull_meV_per_atom": 78, "magnetic_order": "ferromagnetic", "kind_of_order_is_decided_in_this_method": false}, "notes_on_the_results": {"notes": ["Spin–orbit coupling is added to the collinear state by second variation. In r²SCAN the spin moments within atomic spheres are Co 2.26, Pd 0.23 μB.", "The easy axis is c. Spins at right angles to it, along a, cost 0.71 meV per magnetic atom more, so K = 1.92 MJ/m³, to within about 0.05 from the k-points and how they are summed.", "In meV per magnetic atom, the energy along a less that along c is made of +0.75 from spin–orbit coupling in second variation with smearing, +0.02 from removing the smearing and −0.06 from the dipolar fields between the atoms (without a sample's shape). Half the change in each element's spin–orbit energy is Co +0.45, Pd +0.40, Au −0.08. That splits what two elements cause together equally between them, and would add up to the first part if second order were exact.", "Orbital moments are means over a site's atoms, projected on orthogonalised (Löwdin) atomic orbitals, in second variation, and positive where parallel to the atom's spin.", "The dipolar part is summed over the spin density of the run without spin–orbit coupling. It leaves out each atom's field on itself, taking an atom to be all the points that lie nearest to it.", "In its projected form, r²SCAN sees the spin density only along the direction that is being tested, so a tilt of the spins away from that direction has no exchange field.", "By the DFT code's own check, the state without spin–orbit coupling may be unstable. No lower one was sought, and it could have another anisotropy.", "The finest k-mesh has 6,272 points. The directions' energies are summed on it by tetrahedra, which have no smearing but converge more slowly with the k-mesh. The density, the spin and orbital moments and the elements' shares have a Gaussian smearing of 0.1 eV. The PAW data and the cutoff, of 561 eV, are the defaults of the DFT code.", "The remaining notes are on the crystal's structure and ground state.", "Another structure of this formula, one built by analogy with a form of MnPd₂Au, in space group Fm-3m, lies 6 meV per atom below the crystal.", "The magnetic order is undecided, since the lowest states are too close to rank with confidence."]}, "run_times": {"this_property": ["r²SCAN single point (4 atoms, 784 k-points, spin-polarised): 15 s on 4 vCPUs (Intel Xeon).", "NumPy and SciPy, dipolar sum over the spin density: 1 s on 4 vCPUs (Intel Xeon).", "r²SCAN single point with force-theorem magnetic anisotropy, continued from the converged state (4 atoms, 784 k-points, 6,272-point k-mesh for the non-self-consistent bands, spin-polarised): 64 s on 4 vCPUs (Intel Xeon).", "Together these used 5.3 vCPU-minutes."]}}